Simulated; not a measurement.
{"formula": "MnSc2TeO8", "space_group": "Cmmm", "property": "refractive index and optical absorption", "method": {"name": "r²SCAN+U by independent particles, moved to HSE06's gap, without excitons, local fields, phonons or spin–orbit coupling", "program": "dft", "known_error": "We have no test on magnets, and in our tests on 54 other crystals with direct gaps over 1.2 eV, it missed the refractive index measured below the gap by 3% on average."}, "notes": ["In a magnet one shift for all transitions is crude, and those within an ion's own shell, which colour many such crystals, are missing. If p, d or f levels of Te form a band edge, spin–orbit coupling mixes them, which can brighten a weak or forbidden transition, though not one that parity forbids, and can shrink the spread between polarisations.", "The onsets share the error of HSE06's gap. In our tests on 44 magnetic insulators of 3d metals, HSE06 missed the measured gap, mostly an edge of absorption, by 0.7 eV on average, and was usually too wide.", "The remaining notes are on the crystal's structure and ground state.", "In our tests on oxides, the gap in r²SCAN with a U missed measured ones by 0.5 eV on average, and was about as often too wide as too narrow.", "r²SCAN+U can choose the wrong magnetic order, or give one to a crystal that really has none."], "caution": "Some of these results are doubtful; see the notes after them.", "values": {"refractive_index_at_long_wavelengths": 2.16, "electronic_permittivity": 4.68, "refractive_index_at_589_nm": 2.26, "refractive_index_at_589_nm_by_polarisation": {"along a": 2.28, "along b": 2.09, "along c": 2.41}, "birefringence_at_long_wavelengths": 0.273, "birefringence_at_589_nm": 0.32, "abbe_number": null, "onset_of_direct_absorption_at_1_per_μm_eV": 2.74, "onset_above_band_gap_eV": 0.46, "onset_of_direct_absorption_at_10_per_μm_eV": 3.75, "direct_absorption_at_589_nm_per_μm": 0, "efficiency_of_an_ideal_solar_cell_0.5_μm_thick_by_direct_absorption_percent": 6.5}, "structure": {"cell": {"a": 6.496, "b": 6.805, "c": 6.109}, "sites": [["Mn", "2a", 0, 0, 0], ["Sc", "4l", 0, 0.5, 0.2407], ["Te", "2d", 0, 0, 0.5], ["O", "4g", 0.2872, 0, 0], ["O", "4h", 0.2918, 0, 0.5], ["O", "8n", 0, 0.1818, 0.2528]], "relaxed_in": "r²SCAN+U (U = 1.7 eV on Mn)", "starting_structure": "a calculated one from the Alexandria database"}, "ground_state": {"method": "r²SCAN+U", "program": "dft", "energy_above_hull_meV_per_atom": 66, "magnetic_order": "antiferromagnetic"}, "notes_on_the_results": {"notes": ["Every transition is moved up by 1.17 eV, which makes the least direct gap 2.63 eV, as in HSE06. The band gap in HSE06 is 2.28 eV, and without phonons nothing is absorbed between the two.", "The transition across r²SCAN+U's least direct gap is forbidden or nearly so: its Kane energy 2|p|²/m is under 0.01 eV. The first transition at that point whose mean Kane energy is 1 eV or more lies 2.59 eV higher.", "Some polarisation reaches 1 per μm at 2.65 eV, and at 2.99 eV all of them do, a spread of 0.33 eV. By axis, it is first reached at 2.65 eV along a, 2.98 eV along b and 2.72 eV along c.", "Up to 10 eV, the mean ε₂, smoothed, has peaks of 5.1 at 5.5 eV and 4.8 at 7.6 eV.", "The mean index rises by 0.1011 from 656 to 486 nm, for an Abbe number of 12.5, which doesn't count, since the crystal absorbs at or near those wavelengths.", "Sunlight (AM1.5G) offers 9.3 mA/cm² above the band gap of 2.28 eV, of which a film 500 nm thick on a mirror, with no reflection at its front, absorbs 3.6 by direct transitions. With only the radiative loss of a perfect absorber with that gap, a film's efficiency would be 6.5%. With so indirect a gap a real film also absorbs with a phonon's help, as silicon does, and could be far more efficient.", "The order of its spins splits polarisations that the given structure makes alike, so the spread of the onsets is unsure, and the birefringence may owe something to that order."]}, "run_times": {"this_property": ["HSE06 single point with band energies (24 atoms, 30 k-points, bands at 7 k-points, spin-polarised): 57 s on 16 vCPUs (AMD EPYC).", "r²SCAN+U single point with independent-particle optics, 2 runs (24 atoms, 144 k-points, spin-polarised): 32 s (1 k-point for the optics, 60 empty bands) and 17 min (93 empty bands) on 16 vCPUs (AMD EPYC).", "Together these used 5.0 vCPU-hours."]}}